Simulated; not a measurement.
{"formula": "CoO", "space_group": "R-3m", "property": "sound speeds, the Debye temperature, and rough estimates of the thermal conductivity", "method": {"name": "Christoffel's equation for sound, starting from the crystal as relaxed in PBEsol", "program": "dft", "run_in": "PBEsol", "by_quantity": ["Debye temperature, longitudinal speed of sound, transverse speed of sound: PBEsol, from the elastic constants"], "in_general": "The elastic constants, from strained cells in the ground state's own method, give the speeds and the Debye temperature. Cahill's model gives the conductivity of a glass, and Slack's formula a rough one for the crystal, with no scattering calculated and the anharmonicity guessed from Poisson's ratio. In our test on 51 measured crystals, with r²SCAN's elastic constants, Slack's was typically off by a factor of 2.6, either way. The ground state's own program gives the stresses. Our own scripts fit the elastic constants to them, and apply the published formulas.", "caveats": ["The ground state's runs didn't search the filling of the open d or f shell, so a state of lower energy, perhaps with a gap, may have been missed."]}, "structure": {"cell": {"a": 2.747, "c": 8.013}, "sites": [["Co", "3a", 0, 0, 0], ["O", "3b", 0, 0, 0.5]], "relaxed_in": "PBEsol", "starting_structure": "a measured one from the Crystallography Open Database"}, "values": {"longitudinal_sound_speed_of_a_polycrystal_in_km/s": 6.89, "shear_sound_speed_of_a_polycrystal_in_km/s": 3.54, "Debye_mean_of_the_sound_speeds_in_km/s": 3.92, "highest_sound_speed_in_any_direction_in_km/s": 7.83, "lowest_sound_speed_in_any_direction_in_km/s": 3.04, "acoustic_impedance_of_a_polycrystal_in_MRayl": 49.1, "Debye_temperature_from_the_elastic_constants_in_K": 567, "least_lattice_thermal_conductivity_at_300_K_by_Cahill's_model_in_W/(m_K)": 1.43, "lattice_thermal_conductivity_at_300_K_by_Slack's_formula_in_W/(m_K)": null}, "notes_on_the_results": {"notes": ["Sound, from the elastic constants by the DFT code's PBEsol: in a polycrystal 6.89 km/s lengthwise and 3.54 in shear, from a bulk modulus of 219 GPa, a shear modulus of 89.5 GPa and a density of 7.13 g/cm³. Its acoustic impedance is 49.1 MRayl.", "The three waves' speeds in km/s are 6.43, 4.28 and 3.04 along a; 7.83, 3.92 and 3.92 along c. Over all directions they range from 3.04 to 7.83.", "Debye temperature: 567 K, from a mean speed of 3.92 km/s, which is over the single crystal's directions and weights the slowest waves most.", "Cahill's model gives 1.43 W/(m K) at 300 K for the conductivity that its lattice would have as a glass, which is roughly the least that it could have.", "In PBEsol it is a metal, whose electrons carry and scatter heat, so Slack's estimate is left out."]}, "run_times": {"this_calculation": ["PBEsol relaxation in a fixed cell for the elastic constants, 5 runs (4 atoms, 27×27×27 k-mesh, spin-polarised, 1 step): 31 s to 1.7 min each on 16 vCPUs (Intel Xeon), summing to 6.7 min."]}}